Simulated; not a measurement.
{"formula": "CuIr2O6", "space_group": "P321", "property": "Mössbauer parameters", "of": {"nucleus": "193Ir"}, "method": {"name": "r²SCAN", "program": "dft", "known_error": "These runs use the DFT code's usual PAW data, as the ground state did."}, "notes": ["The hyperfine field rests on the calculated magnetic order, leaves out its orbital and dipolar parts, which can be as large, and isn't given as a value. It has hardly been tested at this nucleus, and may be several times off.", "Spin–orbit coupling is left out, which can move the gradients at and beside Ir. In our tests it moved some heavy elements' by next to nothing, and Bi's in Bi₂Se₃ by over half.", "The gradients are those of the magnetic state, whose order, uneven filling of the orbitals or slight distortion can give a site a gradient or an asymmetry that the structure's symmetry forbids.", "The gradient at Ir depends on how its open d shell is filled, which spin–orbit coupling, left out here, can change. In our tests on four salts of Fe with nearly degenerate d orbitals, the splittings were mostly 1.6 to 3 times too large.", "Where the asymmetry is near 1, the signs and Vzz's axis say little.", "The remaining notes are on the crystal's structure and ground state.", "The magnetic orders were compared without spin–orbit coupling, which is strong on Ir, and can change which is lowest.", "r²SCAN+U can choose the wrong magnetic order, or give one to a crystal that really has none."], "caution": "The crystal's structure or ground state is in some doubt; see the notes after the results.", "values": {"sites": {"Ir1": {"isomer_shift_mm_per_s": -0.6, "quadrupole_splitting_mm_per_s": 1.95, "Vzz_1e21_V_per_m2": 11.2, "asymmetry": 0.91, "Vzz_axis": "along c", "contact_hyperfine_field_T": null}, "Ir2": {"isomer_shift_mm_per_s": -0.52, "quadrupole_splitting_mm_per_s": 2.27, "Vzz_1e21_V_per_m2": 13.1, "asymmetry": 0.9, "Vzz_axis": "along c", "contact_hyperfine_field_T": null}}, "mean_isomer_shift_mm_per_s": -0.56}, "structure": {"cell": {"a": 8.596, "c": 4.263}, "sites": [["Cu", "1a", 0, 0, 0], ["Cu", "2d", "1/3", "2/3", 0.4969], ["Ir", "3e", 0.3462, 0, 0], ["Ir", "3f", 0.6798, 0, 0.5], ["O", "6g", 0.1051, 0.2234, 0.2415], ["O", "6g", 0.11, 0.5688, 0.25], ["O", "6g", 0.215, 0.4424, 0.7416]], "relaxed_in": "r²SCAN+U (U = 3 eV on Cu)", "starting_structure": "a calculated one from the Alexandria database"}, "ground_state": {"method": "r²SCAN+U", "program": "dft", "energy_above_hull_meV_per_atom": 71, "magnetic_order": "ferrimagnetic", "kind_of_order_is_decided_in_this_method": false}, "notes_on_the_results": {"notes": ["The parameters are for atoms at rest. Velocities are for the γ ray of 73 keV. They are calculated without the U, on the structure and in the magnetic order that r²SCAN+U gave. The splitting has the sign of eQVzz, for the ground level's tabulated quadrupole moment Q of +751 mb (Stone, IAEA, INDC(NDS)-0833, 2021). A site's number counts its element's sites in the structure's order.", "At Ir1 the calculation gives a contact hyperfine field of −28.5 T, counted as positive along the crystal's net spin moment.", "At Ir2 the calculation gives a contact hyperfine field of −25.8 T, counted as positive along the crystal's net spin moment.", "By Löwdin's projections in the DFT code, Ir1's d orbitals hold 6.86 electrons, and dxy + dx²−y² − (dxz + dyz)/2 − dz² is +0.07, with z along the axis of Vzz; Ir2's d orbitals hold 6.87 electrons, and dxy + dx²−y² − (dxz + dyz)/2 − dz² is +0.08, with z along the axis of Vzz. These counts move charge from anions to cations, so they compare only between sites with like neighbours, and to about 0.03 electron. A positive imbalance makes Vzz more positive, but uneven p orbitals, which aren't counted, often outweigh it.", "The isomer shift is against Ir metal, from the density at the nucleus by a straight line that is fitted to the measured shifts of 7 sites. So few sites make the known error itself unsure, and five of them are complex ions, which we calculated in salts of our own choice.", "The remaining notes are on the crystal's structure and ground state.", "The crystal lies 71 meV per atom above another structure of this formula, one built by analogy with a form of CuSb₂O₆, in space group P4_2/mnm.", "The magnetic order is undecided, since the lowest states are too close to rank with confidence.", "In its magnetic order, a distortion shifts atoms by up to 0.01 Å, which is averaged out in the structure that is given.", "The electrons with a U may settle in several states, and this is the lowest that a search found in this cell.", "The crystal comes out as a metal with its U, which suits insulators: a U favours moments, and an order of charges or orbitals that would open a gap can be missed."]}, "run_times": {"this_property": ["r²SCAN single point with electric field gradients (27 atoms, 360 k-points, spin-polarised): 76 s on 16 vCPUs (Intel Xeon).", "r²SCAN single point with electric field gradients on a coarser k-mesh as a check (27 atoms, 250 k-points, spin-polarised): 91 s on 16 vCPUs (Intel Xeon).", "r²SCAN single point (27 atoms, 36 k-points, spin-polarised): 73 s on 4 vCPUs (AMD EPYC).", "r²SCAN single point, 2 runs (27 atoms, 360 k-points, spin-polarised): 97 s to 2.6 min each on 16 vCPUs (AMD EPYC).", "Together these used 1.9 vCPU-hours."]}}